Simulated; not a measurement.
{"formula": "ScMg2Zn3", "space_group": "P4/mmm", "property": "magnetic ground state among collinear orders", "method": {"name": "r²SCAN", "program": "dft", "known_error": "On metals with no moment on V to Ni or in an f shell in our tests, it told rightly whether a magnet has a net moment or is an antiferromagnet in 4 of 7, gave moments to 7 of 18 that have no magnetic order, and made weak magnets' moments several times too large. Its competing phases and elements may have used any of our builds. Put on one zero, their energies agreed within 0.13 meV per atom in nine of ten, but about one magnetic run in fifty ended in another state."}, "notes": ["The moments are spins alone, and a site's is that within a sphere whose radius is about 0.4 of its atom's shortest bond.", "The polarisation is averaged over about 0.1 eV."], "caution": "Some of these results are doubtful; see the notes after them.", "structure": {"cell": {"a": 3.22, "c": 10.209}, "sites": [["Sc", "1a", 0, 0, 0], ["Mg", "2g", 0, 0, 0.3357], ["Zn", "1d", 0.5, 0.5, 0.5], ["Zn", "2h", 0.5, 0.5, 0.1731]], "relaxed_in": "r²SCAN", "starting_structure": "a calculated one from the Alexandria database"}, "values": {"magnetic_order": "ferromagnetic", "kind_of_order_is_decided_in_this_method": false, "net_moment_μB_per_formula_unit": 0.37, "magnetisation_T": 0.04, "site_moments_μB": {"Sc": 0.22}, "spin_polarisation_at_fermi_level_percent": 19, "list_of_orders": [{"order": "parallel spins", "energy_meV_per_magnetic_atom": 0}, {"order": "spins opposed in all of the Sc–Sc pairs at 10.21 Å", "energy_meV_per_magnetic_atom": 1.5}, {"order": "no moments", "energy_meV_per_magnetic_atom": 11.1}]}, "ground_state": {"method": "r²SCAN", "program": "dft", "energy_above_hull_meV_per_atom": 64}, "notes_on_the_results": {"notes": ["By their coarse meshes of k-points, the list's energies can be several meV off.", "The magnetic order is undecided, since the lowest states are too close to rank with confidence. One of them has opposed spins and no net moment, and the values are for another. DFT often gives a metal weak moments that the real one lacks, so this one's may not be real.", "This is the lowest state found from eight collinear starts. The list's distances and energies, per Sc, are from rougher runs with fewer k-points, on the structure relaxed from parallel spins. With the full k-points, and relaxed only where that promised a gain, the best other state lies 1.6 meV per Sc higher."]}}